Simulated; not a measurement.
{"material": "amorphous SiO₂/largely crystalline HfO₂ with an oxide layer of 50% U and 50% Zr", "family": "dipole layers between amorphous silica and largely crystalline hafnia", "design": {"dopant": "U", "codopant": "Zr", "share": 50}, "added_cations_1e14_per_cm2": {"U": 3.63, "Zr": 3.63}, "method": "Learned potentials made this structure. NEP89 quenched the two films, and PET-MAD relaxed them, and then, with every mass set to 25 u, melted the middle of the stack at 5000 K, held it at 3200 K for 4.5 ps, cooled it to 1400 K in 9 ps and then to 100 K, and relaxed it. r²SCAN at 500 eV (PAW, Γ point, dipole correction) then relaxed it for up to 12 steps, towards 0.12 eV/Å. Atoms tagged 0 stayed where the potentials put them, and those tagged 2 moved as one body. The undoped stacks' and crystalline oxides' values were calculated beforehand in the DFT code, with the same PAW files. A threshold shift is the vacuum step of a blank, which is the same stack with a layer of HfO₂, less this stack's.", "check_against_measurements": "This method missed its check: for six elements, differences between mean shifts were 0.32 V off, where 0.25 was allowed and predicting no change gives 0.44. That supports a large change's direction, and not its size. The other quantities are unchecked. No measured shift was compared for U. No measured shift was compared for Zr.", "limits": "There is no silicon channel, gate metal or fixed charge, and the layer was put at the interface by hand. The potentials have no explicit long-range electrostatics. PET-MAD's energies favour large dipoles more than r²SCAN's do, so it probably exaggerates differences between layers. The slab's free faces can set its gap. The melt's height is fixed by an assumed volume for each oxide, which the added thickness mostly repeats.", "note": "This is one small glass. Its step scatters from glass to glass by 0.6 to 1.2 V, depending on the layer, so only the mean of many is a prediction. A state's shares are as the DFT code divides it among the atoms, and another division would give other shares.", "zero_of_the_shifts": "The blank only adds HfO₂ to HfO₂, which should shift nothing, yet its vacuum step lies 0.26 ± 0.05 V from that of the stack with no layer, for an unknown cause. So the zero of these shifts is unsure by about that much, and those from the blank were mostly more negative than the measured ones. This layer's mean shift is negative from the blank and positive from the stack with no layer, so the calculation doesn't show which way it moves a threshold.", "threshold_shift_of_all_cells_V": {"mean": -0.184, "standard_error": 0.067, "cells": 123, "mean_from_the_stack_with_no_layer": 0.084}, "r2SCAN": {"vacuum_step_hafnia_less_silica_eV": -1.299, "slab_gap_eV": 1.55, "highest_filled_state_shares": {"O": 0.94, "Si": 0.0, "Hf": 0.04, "Zr": 0.01, "U": 0.01}, "lowest_empty_state_shares": {"O": 0.07, "Si": 0.0, "Hf": 0.0, "Zr": 0.0, "U": 0.93}, "threshold_shift_V": -0.09, "largest_force_left_eV_per_angstrom": 0.17, "dopants": {"U": {"effective_coordination_number": 4.71, "oxygen_bond_angstrom": 2.011, "share_of_its_oxygens_on_Si": 0.28, "share_of_its_oxygens_on_Hf": 0.28}, "Zr": {"effective_coordination_number": 5.45, "oxygen_bond_angstrom": 2.085, "share_of_its_oxygens_on_Si": 0.15, "share_of_its_oxygens_on_Hf": 0.55}}, "Si_O_Si_bridges": 44, "oxygens_on_one_Si": 8, "O_O_bonds": 0}, "structure_from_the_learned_potentials": {"cell_angstrom": [10.5, 10.5, 30.0], "elements": "O O O Si O O Si Si O O O O O O Si O O Si Si O O O Si O O Si Si Si Si O O O Si Si O O O O O O O O O Si O Si O O O O O O Si Si Si O Si O Si O Si O O Si O Si Si O O O O O O O Hf O O O Hf O O O Hf O O O O Hf Hf Hf O Hf Hf Hf O Hf Hf O Hf O Hf Hf O O O Hf Hf O O O O O Hf O O O Hf O O O Hf Hf O Hf O Hf Hf O O O O O O O O O Hf O O O O O O O O O Zr O O Zr O O O O U O O O O Zr U U O U O O Zr O O O O O", "tags": "0010101110110011100001100000111101010111100011001100110001111111000011002121222112111212221121211121112122122111121222122221211111122211222212121111111111111111111111111111", "positions_angstrom": [[1.993, 1.491, 8.895], [4.124, 2.274, 7.498], [2.336, 7.991, 12.269], [9.264, 4.665, 5.974], [8.889, 9.223, 10.194], [5.684, 2.677, 5.467], [4.962, 8.9, 9.166], [3.329, 3.654, 11.387], [7.853, 1.086, 10.072], [8.797, 4.752, 7.529], [5.2, 7.31, 8.704], [0.833, 5.65, 9.531], [2.145, 7.383, 7.958], [10.11, 0.345, 8.651], [6.202, 6.246, 9.514], [0.324, 6.346, 12.003], [3.565, 3.364, 9.81], [0.971, 0.713, 7.888], [4.201, 2.12, 5.893], [4.209, 0.537, 5.53], [8.827, 8.846, 5.984], [1.616, 2.676, 15.233], [8.657, 10.483, 9.211], [0.707, 1.694, 6.605], [6.186, 9.282, 5.963], [2.077, 8.446, 6.726], [9.853, 7.606, 6.294], [4.667, 9.713, 6.351], [5.399, 2.646, 13.139], [3.258, 10.371, 12.446], [7.639, 7.015, 9.562], [6.524, 4.786, 8.876], [0.854, 7.152, 8.923], [9.018, 3.727, 11.419], [7.365, 2.613, 7.598], [4.669, 3.806, 12.256], [4.688, 10.034, 7.94], [3.742, 8.99, 10.232], [4.876, 8.251, 12.584], [0.837, 8.181, 10.165], [2.204, 10.407, 15.192], [10.065, 7.369, 7.92], [2.804, 2.816, 5.32], [7.881, 3.848, 8.515], [2.45, 2.483, 12.113], [7.559, 1.252, 11.657], [1.689, 9.894, 7.33], [1.978, 3.761, 7.596], [0.123, 3.854, 11.404], [5.647, 6.214, 11.072], [3.549, 8.567, 6.05], [7.71, 10.076, 7.987], [3.597, 8.912, 11.858], [0.948, 5.189, 11.086], [2.926, 2.761, 8.465], [8.186, 3.61, 5.301], [1.425, 3.113, 6.211], [6.28, 9.224, 10.072], [7.598, 8.337, 10.498], [7.435, 7.853, 12.024], [6.023, 7.122, 12.409], [8.6, 2.379, 12.186], [6.039, 1.687, 11.982], [0.823, 7.856, 11.76], [9.304, 6.249, 5.557], [7.235, 2.443, 5.975], [7.643, 9.903, 6.376], [7.726, 0.898, 5.685], [8.642, 3.563, 9.86], [2.496, 5.022, 11.474], [0.268, 4.088, 5.641], [0.856, 7.983, 5.742], [8.365, 4.885, 24.646], [1.559, 6.527, 18.968], [1.821, 3.132, 24.27], [7.008, 4.757, 19.988], [8.363, 1.386, 24.642], [0.35, 10.133, 22.885], [9.736, 8.382, 23.172], [4.255, 1.242, 20.896], [8.178, 8.994, 17.191], [0.348, 3.134, 22.883], [5.459, 8.342, 19.346], [9.448, 8.478, 20.818], [9.431, 4.998, 21.04], [3.072, 10.14, 22.687], [3.9, 9.865, 18.852], [1.822, 10.133, 24.273], [1.822, 6.632, 24.266], [7.072, 6.632, 24.274], [4.747, 3.178, 19.2], [3.141, 3.164, 20.614], [4.488, 8.385, 23.169], [2.804, 10.088, 20.651], [3.116, 8.385, 24.639], [8.04, 10.153, 20.557], [8.096, 6.613, 20.382], [8.026, 9.018, 14.736], [7.069, 3.132, 24.271], [8.419, 2.291, 17.284], [8.123, 3.194, 20.596], [0.342, 4.883, 19.289], [0.673, 1.384, 24.699], [9.273, 0.038, 18.978], [3.116, 4.882, 24.637], [9.736, 1.383, 23.171], [0.327, 1.48, 19.535], [5.925, 8.387, 24.699], [5.598, 3.132, 22.881], [0.93, 8.726, 17.292], [9.424, 1.326, 21.116], [1.713, 4.823, 20.819], [2.465, 3.227, 17.104], [3.074, 6.634, 22.683], [0.548, 4.217, 17.23], [5.6, 6.635, 22.884], [4.483, 1.382, 23.171], [0.675, 4.886, 24.696], [6.139, 1.107, 17.024], [8.324, 10.133, 22.688], [7.071, 10.133, 24.271], [9.734, 4.883, 23.172], [8.366, 8.383, 24.644], [5.373, 5.061, 18.463], [0.675, 8.38, 24.697], [2.878, 6.525, 20.576], [0.398, 8.18, 19.162], [4.22, 4.898, 21.09], [0.734, 1.351, 17.41], [1.741, 8.273, 20.757], [3.767, 4.608, 17.269], [8.322, 6.633, 22.688], [0.35, 6.632, 22.877], [5.924, 4.883, 24.696], [6.927, 8.327, 20.794], [4.283, 6.645, 19.086], [4.487, 4.883, 23.167], [5.922, 1.382, 24.697], [3.069, 3.129, 22.684], [3.115, 1.385, 24.647], [8.394, 6.362, 15.532], [8.32, 3.137, 22.687], [1.808, 3.118, 19.058], [5.602, 10.134, 22.878], [6.284, 5.346, 16.685], [4.318, 1.883, 14.072], [10.104, 2.835, 16.068], [4.256, 8.425, 21.039], [6.288, 6.403, 13.832], [2.086, 10.322, 17.26], [10.286, 8.695, 12.626], [6.812, 6.917, 18.687], [0.327, 0.703, 13.234], [7.905, 10.454, 12.492], [9.4, 10.01, 13.9], [6.998, 1.626, 20.128], [9.322, 3.945, 14.724], [9.296, 0.906, 15.421], [6.492, 3.295, 14.105], [5.142, 1.199, 18.82], [7.993, 0.398, 17.221], [2.37, 1.239, 13.733], [1.31, 10.172, 19.269], [6.945, 7.266, 16.243], [8.242, 4.925, 12.155], [6.57, 10.051, 19.011], [7.706, 4.823, 14.059], [1.76, 1.446, 20.944], [9.541, 6.556, 18.974], [9.649, 3.162, 19.309], [3.463, 1.499, 17.483], [5.511, 8.257, 16.858]]}, "structure_after_r2SCAN": {"cell_angstrom": [10.5, 10.5, 30.0], "elements": "O O O Si O O Si Si O O O O O O Si O O Si Si O O O Si O O Si Si Si Si O O O Si Si O O O O O O O O O Si O Si O O O O O O Si Si Si O Si O Si O Si O O Si O Si Si O O O O O O O Hf O O O Hf O O O Hf O O O O Hf Hf Hf O Hf Hf Hf O Hf Hf O Hf O Hf Hf O O O Hf Hf O O O O O Hf O O O Hf O O O Hf Hf O Hf O Hf Hf O O O O O O O O O Hf O O O O O O O O O Zr O O Zr O O O O U O O O O Zr U U O U O O Zr O O O O O", "tags": "0010101110110011100001100000111101010111100011001100110001111111000011002121222112111212221121211121112122122111121222122221211111122211222212121111111111111111111111111111", "positions_angstrom": [[1.993, 1.491, 8.895], [4.124, 2.274, 7.498], [2.207, 8.409, 12.358], [9.264, 4.665, 5.974], [8.886, 9.209, 10.188], [5.684, 2.677, 5.467], [4.953, 8.909, 9.177], [3.489, 3.613, 11.373], [7.93, 1.07, 10.154], [8.797, 4.752, 7.529], [5.192, 7.307, 8.755], [0.927, 5.663, 9.543], [2.145, 7.383, 7.958], [10.11, 0.345, 8.651], [6.21, 6.238, 9.547], [0.624, 6.321, 12.075], [3.623, 3.311, 9.797], [0.971, 0.713, 7.888], [4.201, 2.12, 5.893], [4.209, 0.537, 5.53], [8.827, 8.846, 5.984], [1.808, 2.679, 15.19], [8.663, 10.478, 9.217], [0.707, 1.694, 6.605], [6.186, 9.282, 5.963], [2.077, 8.446, 6.726], [9.853, 7.606, 6.294], [4.667, 9.713, 6.351], [5.607, 2.693, 13.177], [3.661, 10.499, 12.508], [7.635, 7.024, 9.595], [6.539, 4.782, 8.903], [0.854, 7.152, 8.923], [9.19, 3.78, 11.347], [7.365, 2.613, 7.598], [4.889, 3.72, 12.138], [4.688, 10.034, 7.94], [3.745, 9.01, 10.268], [4.767, 8.102, 12.619], [0.808, 8.164, 10.182], [2.65, 10.462, 15.269], [10.065, 7.369, 7.92], [2.804, 2.816, 5.32], [7.881, 3.848, 8.515], [2.586, 2.498, 12.167], [7.795, 1.266, 11.757], [1.689, 9.894, 7.33], [1.978, 3.761, 7.596], [0.302, 3.854, 11.318], [5.702, 6.168, 11.114], [3.549, 8.567, 6.05], [7.71, 10.076, 7.987], [3.64, 8.999, 11.896], [1.151, 5.19, 11.077], [2.926, 2.761, 8.465], [8.186, 3.61, 5.301], [1.425, 3.113, 6.211], [6.274, 9.26, 10.059], [7.575, 8.362, 10.502], [7.357, 7.963, 12.042], [6.026, 7.104, 12.441], [8.779, 2.473, 12.179], [6.284, 1.577, 12.212], [0.814, 7.885, 11.779], [9.304, 6.249, 5.557], [7.235, 2.443, 5.975], [7.643, 9.903, 6.376], [7.726, 0.898, 5.685], [8.711, 3.565, 9.827], [2.704, 5.012, 11.446], [0.268, 4.088, 5.641], [0.856, 7.983, 5.742], [8.533, 5.014, 24.633], [1.706, 6.639, 18.94], [1.989, 3.261, 24.257], [7.18, 4.878, 20.014], [8.531, 1.514, 24.629], [0.518, 10.262, 22.872], [9.904, 8.511, 23.158], [4.413, 1.344, 20.88], [8.5, 8.909, 17.303], [0.516, 3.263, 22.87], [5.618, 8.464, 19.356], [9.61, 8.615, 20.766], [9.605, 5.108, 21.019], [3.24, 10.269, 22.674], [4.059, 9.978, 18.846], [1.99, 10.262, 24.26], [1.99, 6.76, 24.253], [7.24, 6.761, 24.261], [4.951, 3.29, 19.258], [3.286, 3.294, 20.601], [4.656, 8.514, 23.156], [2.945, 10.203, 20.654], [3.284, 8.514, 24.626], [8.223, 10.278, 20.548], [8.271, 6.741, 20.386], [7.985, 9.206, 14.897], [7.237, 3.261, 24.258], [8.626, 2.219, 17.213], [8.3, 3.309, 20.588], [0.5, 4.997, 19.266], [0.841, 1.513, 24.686], [9.401, 0.196, 18.913], [3.284, 5.011, 24.624], [9.904, 1.512, 23.158], [0.486, 1.612, 19.492], [6.093, 8.516, 24.686], [5.766, 3.261, 22.868], [1.138, 8.858, 17.258], [9.602, 1.447, 21.087], [1.864, 4.941, 20.805], [2.636, 3.33, 17.09], [3.242, 6.763, 22.67], [0.707, 4.294, 17.168], [5.768, 6.764, 22.871], [4.651, 1.511, 23.158], [0.843, 5.015, 24.683], [6.327, 1.185, 17.026], [8.492, 10.262, 22.675], [7.239, 10.262, 24.258], [9.902, 5.012, 23.158], [8.534, 8.512, 24.631], [5.507, 5.191, 18.568], [0.843, 8.509, 24.684], [3.012, 6.657, 20.567], [0.547, 8.292, 19.109], [4.383, 5.041, 21.043], [0.993, 1.471, 17.391], [1.877, 8.39, 20.729], [3.926, 4.703, 17.352], [8.49, 6.762, 22.675], [0.518, 6.761, 22.864], [6.092, 5.012, 24.683], [7.089, 8.465, 20.798], [4.42, 6.808, 19.081], [4.655, 5.012, 23.154], [6.09, 1.511, 24.684], [3.237, 3.258, 22.671], [3.283, 1.514, 24.634], [8.577, 6.434, 15.508], [8.488, 3.266, 22.674], [1.953, 3.262, 19.039], [5.77, 10.263, 22.865], [6.442, 5.472, 16.772], [4.481, 2.062, 14.167], [10.263, 2.861, 16.102], [4.404, 8.566, 21.033], [6.412, 6.415, 13.853], [2.348, 10.417, 17.323], [10.087, 8.46, 12.644], [6.962, 7.022, 18.716], [0.651, 0.369, 13.326], [8.333, 10.528, 12.601], [9.617, 9.841, 14.043], [7.156, 1.739, 20.152], [9.487, 3.915, 14.697], [9.571, 0.798, 15.441], [6.685, 3.458, 14.066], [5.322, 1.334, 18.882], [8.08, 0.317, 17.166], [2.609, 1.253, 13.785], [1.449, 10.287, 19.269], [7.132, 7.331, 16.294], [8.497, 5.034, 12.084], [6.761, 10.163, 18.977], [7.963, 4.929, 13.989], [1.923, 1.582, 20.91], [9.693, 6.662, 18.959], [9.785, 3.282, 19.25], [3.666, 1.651, 17.561], [5.744, 8.42, 16.898]]}, "run_times": ["melt and quench of 2 cells with the learned potential PET-MAD, 64 runs (172 atoms): 4,223 to 6,069 s each on 4 vCPUs (AMD EPYC).", "r²SCAN relaxation, 127 runs (172 atoms): 439 to 5,403 s each on 16 vCPUs (AMD EPYC, Intel Xeon).", "HSE06 single point, 4 runs (172 atoms): 706 to 1,193 s each on 16 vCPUs (AMD EPYC, Intel Xeon)."]}